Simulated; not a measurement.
{"formula": "C28H22N4", "space_group": "P-1", "property": "spin–orbit splittings at the band edges", "method": {"name": "r²SCAN with spin–orbit coupling", "program": "dft", "known_error": "In our tests on 11 semiconductors with no atom heavier than tellurium, r²SCAN's split-off energies were typically 5% under the measured ones (in Carrier and Wei, arXiv:cond-mat/0403409), while its gaps are usually too narrow, and its spin splittings have had only one test against measurement (Sakano et al., arXiv:1205.3005)."}, "notes": ["The bands, and so the gap, were made self-consistent with spin–orbit coupling, with no atom moved.", "The crystal has an inversion, which with time reversal keeps every level twofold, so no band's spins are split.", "Coordinates of k are in the reciprocal axes of the conventional cell.", "The remaining notes are on the crystal's structure and ground state.", "In a crystal of molecules, the gap in r²SCAN+rVV10 was typically 35 to 45% narrower than by G₀W₀ in our tests."], "values": {"r²SCAN_gap_without_the_coupling_eV": 2.02, "r²SCAN_gap_with_the_coupling_eV": 2.02, "valence_top_at": "zone-boundary point k = (0.5, 0, 0.5)", "conduction_bottom_at": "zone-boundary point k = (0.5, 0.5, 0)", "valence_spin_splitting_meV": 0, "valence_spin_splitting_coefficient_α_eV_Å": 0, "conduction_spin_splitting_meV": 0, "conduction_spin_splitting_coefficient_α_eV_Å": 0}, "structure": {"cell": {"a": 7.032, "b": 7.546, "c": 9.62, "alpha": 85.52, "beta": 75.86, "gamma": 75.34}, "sites": [["C", "2i", 0.0021, 0.4548, 0.2631], ["C", "2i", 0.037, 0.6248, 0.2698], ["C", "2i", 0.0796, 0.2082, 0.7871], ["C", "2i", 0.1105, 0.298, 0.3244], ["C", "2i", 0.1324, 0.2124, 0.9176], ["C", "2i", 0.1472, 0.0439, 0.7119], ["C", "2i", 0.242, 0.056, 0.9741], ["C", "2i", 0.259, 0.8894, 0.768], ["C", "2i", 0.2528, 0.3128, 0.3952], ["C", "2i", 0.2941, 0.4839, 0.4024], ["C", "2i", 0.3046, 0.8912, 0.9013], ["C", "2i", 0.3939, 0.7358, 0.416], ["C", "2i", 0.4127, 0.7187, 0.964], ["C", "2i", 0.43, 0.5502, 0.4584], ["H", "2i", 0.0815, 0.338, 0.978], ["H", "2i", 0.1185, 0.5541, 0.7856], ["H", "2i", 0.0806, 0.1657, 0.3168], ["H", "2i", 0.1103, 0.0374, 0.6098], ["H", "2i", 0.275, 0.06, 0.0781], ["H", "2i", 0.3089, 0.7631, 0.7084], ["H", "2i", 0.3351, 0.1933, 0.4434], ["H", "2i", 0.334, 0.6101, 0.9672], ["H", "2i", 0.4231, 0.7391, 0.0726], ["H", "2i", 0.4344, 0.331, 0.1016], ["H", "2i", 0.47, 0.8374, 0.4323], ["N", "2i", 0.1861, 0.6346, 0.3367], ["N", "2i", 0.2479, 0.7882, 0.3445]], "relaxed_in": "r²SCAN+rVV10", "starting_structure": "a measured one from the Crystallography Open Database"}, "ground_state": {"method": "r²SCAN+rVV10", "program": "dft", "energy_above_hull_meV_per_atom": 195, "magnetic_order": "none"}, "notes_on_the_results": {"notes": ["Without the coupling, neither edge is a threefold level that lies clear of the other bands, so no split-off energy is given.", "The remaining notes are on the crystal's structure and ground state.", "Its volume ends 6% smaller than in the measured structure from which it began. The calculation leaves out thermal and zero-point expansion."]}, "run_times": {"this_property": ["r²SCAN single point, 2 runs (54 atoms): 8 s (24 k-points) and 17 s (90 k-points) on 16 vCPUs (AMD EPYC).", "r²SCAN single point with band energies, 2 runs (54 atoms, 24 k-points): 9 s (bands at 29 k-points) and 19 s (bands at 93 k-points) on 16 vCPUs (AMD EPYC).", "r²SCAN+SOC single point with band energies (54 atoms, 24 k-points, with a search for the band edges over many further k-points): 23 s on 16 vCPUs (AMD EPYC).", "Together these used 20 vCPU-minutes."]}}